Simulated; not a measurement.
{"formula": "C10H17N5O5", "space_group": "P2_1", "property": "electric field gradients and quadrupole couplings", "method": {"name": "r²SCAN+rVV10", "program": "dft", "known_error": "In our tests on 74 crystals, 83 quadrupole couplings of various elements lay typically 10% from the measured ones, and within 25% four times in five, though small ones can be far off."}, "notes": ["The gradients are for atoms at rest. Vzz is the tensor's principal value of largest size. A coupling is the size of eQVzz/h, for the isotope's tabulated quadrupole moment Q (Stone, IAEA, INDC(NDS)-0833, 2021). A site's number counts its element's sites in the structure's order.", "Our tests had no ²H, and no ¹⁴N in a molecule. Where water or a CH₃, NH₃ or NH₄ group turns, a measured coupling is an average, and can be far smaller.", "The remaining notes are on the crystal's structure and ground state.", "In a crystal of molecules, the gap in r²SCAN+rVV10 was typically 35 to 45% narrower than by G₀W₀ in our tests."], "caution": "Some of these results are doubtful; see the notes after them.", "structure": {"cell": {"a": 11.582, "b": 4.672, "c": 12.179, "beta": 106.36}, "sites": [["C", "2a", 0.0097, 0, 0.1182], ["C", "2a", 0.0487, 0.6452, 0.2412], ["C", "2a", 0.1295, 0.9307, 0.1449], ["C", "2a", 0.2278, 0.0636, 0.1052], ["C", "2a", 0.2944, 0.3451, 0.4823], ["C", "2a", 0.3007, 0.8836, 0.7865], ["C", "2a", 0.3421, 0.0904, 0.206], ["C", "2a", 0.3472, 0.1672, 0.4044], ["C", "2a", 0.3752, 0.6989, 0.8851], ["C", "2a", 0.4429, 0.2356, 0.1695], ["H", "2a", 0.0329, 0.4806, 0.2978], ["H", "2a", 0.0419, 0.6617, 0.9378], ["H", "2a", 0.014, 0.9602, 0.5157], ["H", "2a", 0.1273, 0.2906, 0.8197], ["H", "2a", 0.1235, 0.7997, 0.5985], ["H", "2a", 0.1996, 0.2749, 0.0688], ["H", "2a", 0.2033, 0.2702, 0.4763], ["H", "2a", 0.2494, 0.9359, 0.0382], ["H", "2a", 0.264, 0.4388, 0.273], ["H", "2a", 0.2907, 0.5703, 0.4583], ["H", "2a", 0.3448, 0.4787, 0.6502], ["H", "2a", 0.3189, 0.5289, 0.9035], ["H", "2a", 0.3552, 0.1178, 0.6337], ["H", "2a", 0.3699, 0.8762, 0.238], ["H", "2a", 0.4063, 0.8356, 0.9601], ["H", "2a", 0.4588, 0.34, 0.6038], ["H", "2a", 0.4823, 0.3497, 0.8515], ["O", "2a", 0.0386, 0.7795, 0.5573], ["O", "2a", 0.2574, 0.1091, 0.8119], ["O", "2a", 0.2888, 0.7974, 0.6846], ["O", "2a", 0.4111, 0.9562, 0.4423], ["O", "2a", 0.4491, 0.4998, 0.1661], ["N", "2a", 0.0397, 0.3159, 0.8198], ["N", "2a", 0.1527, 0.7082, 0.2223], ["N", "2a", 0.3161, 0.2551, 0.2965], ["N", "2a", 0.3692, 0.3158, 0.6019], ["N", "2a", 0.476, 0.5664, 0.8573]], "relaxed_in": "r²SCAN+rVV10", "starting_structure": "a measured one from the Crystallography Open Database"}, "values": {"sites": {"C1": {"Vzz_1e21_V_per_m2": -1.99, "asymmetry": 0.8}, "C2": {"Vzz_1e21_V_per_m2": -2.16, "asymmetry": 0.14}, "C3": {"Vzz_1e21_V_per_m2": -1.44, "asymmetry": 0.03}, "C4": {"Vzz_1e21_V_per_m2": 1.0, "asymmetry": 0.63}, "C5": {"Vzz_1e21_V_per_m2": 3.41, "asymmetry": 0.32}, "C6": {"Vzz_1e21_V_per_m2": 3.97, "asymmetry": 0.31}, "C7": {"Vzz_1e21_V_per_m2": 2.59, "asymmetry": 0.71}, "C8": {"Vzz_1e21_V_per_m2": 3.48, "asymmetry": 0.28}, "C9": {"Vzz_1e21_V_per_m2": 2.99, "asymmetry": 0.39}, "C10": {"Vzz_1e21_V_per_m2": 3.66, "asymmetry": 0.45}, "H1": {"Vzz_1e21_V_per_m2": 2.75, "asymmetry": 0.11, "isotope": "2H", "quadrupole_coupling_size_MHz": 0.19, "highest_NQR_line_MHz": 0.148}, "H2": {"Vzz_1e21_V_per_m2": 2.96, "asymmetry": 0.1, "isotope": "2H", "quadrupole_coupling_size_MHz": 0.205, "highest_NQR_line_MHz": 0.159}, "H3": {"Vzz_1e21_V_per_m2": 3.25, "asymmetry": 0.15, "isotope": "2H", "quadrupole_coupling_size_MHz": 0.225, "highest_NQR_line_MHz": 0.177}, "H4": {"Vzz_1e21_V_per_m2": 3.01, "asymmetry": 0.14, "isotope": "2H", "quadrupole_coupling_size_MHz": 0.208, "highest_NQR_line_MHz": 0.164}, "H5": {"Vzz_1e21_V_per_m2": 3.72, "asymmetry": 0.11, "isotope": "2H", "quadrupole_coupling_size_MHz": 0.257, "highest_NQR_line_MHz": 0.2}, "H6": {"Vzz_1e21_V_per_m2": 2.73, "asymmetry": 0.03, "isotope": "2H", "quadrupole_coupling_size_MHz": 0.189, "highest_NQR_line_MHz": 0.143}, "H7": {"Vzz_1e21_V_per_m2": 2.64, "asymmetry": 0.08, "isotope": "2H", "quadrupole_coupling_size_MHz": 0.183, "highest_NQR_line_MHz": 0.14}, "H8": {"Vzz_1e21_V_per_m2": 2.72, "asymmetry": 0.05, "isotope": "2H", "quadrupole_coupling_size_MHz": 0.188, "highest_NQR_line_MHz": 0.143}, "H9": {"Vzz_1e21_V_per_m2": 2.3, "asymmetry": 0.26, "isotope": "2H", "quadrupole_coupling_size_MHz": 0.159, "highest_NQR_line_MHz": 0.129}, "H10": {"Vzz_1e21_V_per_m2": 2.62, "asymmetry": 0.09, "isotope": "2H", "quadrupole_coupling_size_MHz": 0.181, "highest_NQR_line_MHz": 0.14}, "H11": {"Vzz_1e21_V_per_m2": 2.18, "asymmetry": 0.04, "isotope": "2H", "quadrupole_coupling_size_MHz": 0.151, "highest_NQR_line_MHz": 0.115}, "H12": {"Vzz_1e21_V_per_m2": 2.72, "asymmetry": 0.07, "isotope": "2H", "quadrupole_coupling_size_MHz": 0.188, "highest_NQR_line_MHz": 0.144}, "H13": {"Vzz_1e21_V_per_m2": 2.71, "asymmetry": 0.05, "isotope": "2H", "quadrupole_coupling_size_MHz": 0.187, "highest_NQR_line_MHz": 0.143}, "H14": {"Vzz_1e21_V_per_m2": 2.59, "asymmetry": 0.03, "isotope": "2H", "quadrupole_coupling_size_MHz": 0.179, "highest_NQR_line_MHz": 0.135}, "H15": {"Vzz_1e21_V_per_m2": 2.74, "asymmetry": 0.08, "isotope": "2H", "quadrupole_coupling_size_MHz": 0.189, "highest_NQR_line_MHz": 0.145}, "H16": {"Vzz_1e21_V_per_m2": 2.57, "asymmetry": 0.05, "isotope": "2H", "quadrupole_coupling_size_MHz": 0.178, "highest_NQR_line_MHz": 0.136}, "H17": {"Vzz_1e21_V_per_m2": 3.1, "asymmetry": 0.18, "isotope": "2H", "quadrupole_coupling_size_MHz": 0.214, "highest_NQR_line_MHz": 0.17}, "O1": {"Vzz_1e21_V_per_m2": -13.6, "asymmetry": 0.81, "isotope": "17O", "quadrupole_coupling_size_MHz": 8.41, "highest_NQR_line_MHz": 2.29}, "O2": {"Vzz_1e21_V_per_m2": -14.2, "asymmetry": 0.33, "isotope": "17O", "quadrupole_coupling_size_MHz": 8.76, "highest_NQR_line_MHz": 2.58}, "O3": {"Vzz_1e21_V_per_m2": -11.8, "asymmetry": 0.71, "isotope": "17O", "quadrupole_coupling_size_MHz": 7.32, "highest_NQR_line_MHz": 2.03}, "O4": {"Vzz_1e21_V_per_m2": -13.3, "asymmetry": 0.5, "isotope": "17O", "quadrupole_coupling_size_MHz": 8.2, "highest_NQR_line_MHz": 2.36}, "O5": {"Vzz_1e21_V_per_m2": -14.1, "asymmetry": 0.38, "isotope": "17O", "quadrupole_coupling_size_MHz": 8.74, "highest_NQR_line_MHz": 2.55}, "N1": {"Vzz_1e21_V_per_m2": -3.74, "asymmetry": 0.59, "Vzz_axis": "at 89° to the line to its nearest atom, an H", "isotope": "14N", "quadrupole_coupling_size_MHz": 1.85, "highest_NQR_line_MHz": 1.66}, "N2": {"Vzz_1e21_V_per_m2": -6.87, "asymmetry": 0.23, "Vzz_axis": "at 51° to its shortest bond (to C)", "isotope": "14N", "quadrupole_coupling_size_MHz": 3.39, "highest_NQR_line_MHz": 2.74}, "N3": {"Vzz_1e21_V_per_m2": -6.46, "asymmetry": 0.6, "Vzz_axis": "at 88° to the line to its nearest atom, an H", "isotope": "14N", "quadrupole_coupling_size_MHz": 3.19, "highest_NQR_line_MHz": 2.88}, "N4": {"Vzz_1e21_V_per_m2": 2.88, "asymmetry": 0.32, "Vzz_axis": "towards a neighbouring C", "isotope": "14N", "quadrupole_coupling_size_MHz": 1.42, "highest_NQR_line_MHz": 1.18}, "N5": {"Vzz_1e21_V_per_m2": -6.95, "asymmetry": 0.36, "Vzz_axis": "at 89° to the line to its nearest atom, an H", "isotope": "14N", "quadrupole_coupling_size_MHz": 3.44, "highest_NQR_line_MHz": 2.88}}}, "ground_state": {"method": "r²SCAN+rVV10", "program": "dft", "energy_above_hull_meV_per_atom": 135, "magnetic_order": "none"}, "notes_on_the_results": {"notes": ["By Löwdin's projections, N2's p orbital along the axis of Vzz holds 1.54 electrons, and the two across it 1.21 each on average; N3's p orbital along the axis of Vzz holds 1.57 electrons, and the two across it 1.24 each on average; N5's p orbital along the axis of Vzz holds 1.59 electrons, and the two across it 1.24 each on average. These counts move charge from anions to cations, so they compare only between sites with like neighbours, and to about 0.03 electron. In our tests such counts followed large changes of a gradient, but not always those of about 10%.", "Where the asymmetry is near 1, Vzz's sign and axis say little.", "The remaining notes are on the crystal's structure and ground state.", "The crystal's relaxation moved far from the starting structure."]}, "run_times": {"this_property": ["r²SCAN+rVV10 single point with electric field gradients (74 atoms, 60 k-points): 19 s on 16 vCPUs (AMD EPYC).", "r²SCAN+rVV10 single point (74 atoms, 60 k-points): 35 s on 16 vCPUs (AMD EPYC).", "Together these used 14 vCPU-minutes."]}}